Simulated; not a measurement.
{"material": "monolayer SnSe on TaN(110)", "family": "contacts to monolayer semiconductors", "design": {"channel": "SnSe", "contact": "TaN", "face": "(110)"}, "system": "monolayer SnSe on TaN(110)", "channel": "SnSe", "contact": "TaN", "contact_structure": "rock salt", "contact_face": "(110)", "method": "One unstrained sheet on a slab of the contact, relaxed in r²SCAN+rVV10 by our DFT code, with 0.1 eV of Gaussian smearing, from a structure that the learned potential PET-MAD had chosen and relaxed. The Fermi level and the electrostatic potential are from r²SCAN+rVV10 single points in our DFT code. The work of separation is from r²SCAN+rVV10 single points on the whole and its two parts, in our DFT code. The free sheet's HSE06 band edges, from our DFT code, with corrections for spin–orbit coupling and the k-mesh from r²SCAN+rVV10 in VASP 6.6.1 (our patched build), are placed by the electrostatic potential at the sheet's innermost atoms. The values are the cells' weighted mean.", "check_against_measurements": {"summary": "Against published spectra of 18 monolayers on clean conductors (such as those of Bruix et al.), hole barriers were 0.20 eV off (root mean square, and 0.64 at worst), and the change from one channel to another 0.13 eV off, while three monolayer transistors' electron barriers (Xing et al. and Liu et al.) were 0.16 to 0.63 eV under the calculated ones. The change from one contact to another is much less sure: in those spectra it was 0.23 eV off, no better than predicting no change (0.20), and in devices, mostly of thicker flakes that were calculated as one sheet, it was 0.34 eV off against 0.42, a gain that rests on one laboratory's series, with only 5 of 14 large calculated changes measured at half their size or more. One more measured contact gave no result, as its relaxation didn't settle. A later comparison, with one spectrum each of MoSSe, WSSe, PtTe₂, phosphorene, arsenene and PbI₂ (such as that of Sakano et al.), was worse: their hole barriers were 0.38 eV off (0.73 for phosphorene), and a change of channel 0.41 eV, against 0.73 for predicting none. Beyond those, only the dichalcogenides of Mo and W, PtSe₂, InSe and GaSe were compared. The other properties, the metallic compounds and most of the other contacts weren't.", "properties": {"electron barrier": {"bar": "missed, with an error of 0.23 eV in a change of contact in spectra, against 0.20 for predicting no change, though it met the bar in devices and, over all the spectra, for a change of channel", "least_change_taken_as_resolved": "0.45 eV"}, "hole barrier": {"bar": "missed, with an error of 0.23 eV in a change of contact in spectra, against 0.20 for predicting no change, though it met the bar in devices and, over all the spectra, for a change of channel", "least_change_taken_as_resolved": "0.45 eV"}}, "failed": {"a barrier's change between two contacts, against spectra": "an error in a change of 0.23 eV, against a bar of 0.40 and 0.20 for predicting no change, though it beat that against devices"}}, "limits": "This is an ideal, clean and static contact to an undoped sheet, unlike a metal that is evaporated straight onto one. The free sheet's edges are moved rigidly, which leaves out the contact's screening of the gap and the mixing of their states. Barriers read from transistors can be far lower. Only pure Fe, Co and Ni have spin, and no charge density wave is looked for, though a contact's free top layer can relax into one. The sheet can shift one thin slab's work function by up to about 0.3 eV.", "caution": "Some of these results are doubtful; see the notes after them.", "definitions": "The electron barrier is the sheet's conduction edge less the Fermi level, and the hole barrier the Fermi level less its valence edge. The spacing is between the two facing planes of atoms. Each element of the sheet's lower face counts as a plane of its own, and the spacing is to the mean height of whichever lies lower. The work of separation parts the two without letting either relax.", "free_sheet": {"structure": "puckered", "lattice_A": [4.163, 4.5], "ionisation_energy_eV": 4.752, "electron_affinity_eV": 3.206}, "values": {"electron_barrier_eV": 0.724, "hole_barrier_eV": 0.821, "work_function_of_slab_underside_eV": null, "vacuum_level_change_on_adding_sheet_eV": null, "rigid_work_of_separation_J_per_m2": 3.795, "spacing_between_outer_planes_A": 2.125}, "cells": [{"contact_thickness": "6 planes", "contact_strains": [0.0258, 0.0066], "area_A2": 56.21, "weight": 0.5, "values": {"electron_barrier_eV": 0.724, "hole_barrier_eV": 0.821, "work_function_of_slab_underside_eV": null, "vacuum_level_change_on_adding_sheet_eV": null, "rigid_work_of_separation_J_per_m2": 3.698, "spacing_between_outer_planes_A": 2.124}, "largest_force_eV_per_A": 0.024, "structure_from_learned_potential": {"cell_A": [[0.0, 4.5, 0.0], [-12.489, 0.0, 0.0], [0.0, 0.0, 28.442]], "symbols": ["Sn", "Sn", "Se", "Se", "Sn", "Sn", "Se", "Se", "Sn", "Sn", "Se", "Se", "Ta", "Ta", "Ta", "Ta", "N", "N", "N", "N", "Ta", "Ta", "Ta", "Ta", "N", "N", "N", "N", "Ta", "Ta", "Ta", "Ta", "N", "N", "N", "N", "Ta", "Ta", "Ta", "Ta", "N", "N", "N", "N", "Ta", "Ta", "Ta", "Ta", "N", "N", "N", "N", "Ta", "Ta", "Ta", "Ta", "N", "N", "N", "N"], "positions_A": [[-12.133, 2.328, 19.403], [-9.929, 6.746, 21.442], [-13.275, 4.575, 20.648], [-10.996, 4.408, 16.656], [-9.333, 2.168, 17.105], [-6.502, 5.724, 19.208], [-8.603, 4.524, 20.507], [-7.51, 4.372, 16.647], [-4.634, 2.386, 16.294], [-2.572, 5.627, 18.89], [-4.634, 3.919, 19.52], [-1.787, 4.188, 16.634], [-0.088, -0.064, 14.645], [-3.178, -0.033, 14.549], [-6.163, -0.05, 14.51], [-9.337, -0.048, 14.587], [-9.358, 2.14, 14.682], [-0.008, 2.081, 14.563], [-3.158, 2.111, 14.516], [-6.212, 2.113, 14.538], [-10.925, 1.949, 13.201], [-1.551, 1.949, 13.176], [-4.694, 1.922, 13.052], [-7.825, 1.949, 13.188], [-7.782, 4.162, 13.11], [-10.958, 4.18, 13.164], [-1.59, 4.169, 13.11], [-4.658, 4.138, 13.026], [-9.367, 4.5, 11.626], [0.0, 4.5, 11.626], [-3.122, 4.5, 11.626], [-6.245, 4.5, 11.626], [-6.245, 2.25, 11.554], [-9.367, 2.25, 11.554], [0.0, 2.25, 11.554], [-3.122, 2.25, 11.554], [-7.806, 2.25, 10.044], [-10.928, 2.25, 10.044], [-1.561, 2.25, 10.044], [-4.684, 2.25, 10.044], [-4.684, 4.5, 10.024], [-7.806, 4.5, 10.024], [-10.928, 4.5, 10.024], [-1.561, 4.5, 10.024], [-6.245, 4.5, 8.34], [-9.367, 4.5, 8.34], [0.0, 4.5, 8.34], [-3.122, 4.5, 8.34], [-3.122, 2.25, 8.561], [-6.245, 2.25, 8.561], [-9.367, 2.25, 8.561], [0.0, 2.25, 8.561], [-4.684, 2.25, 7.134], [-7.806, 2.25, 7.134], [-10.928, 2.25, 7.134], [-1.561, 2.25, 7.134], [-1.561, 4.5, 7.0], [-4.684, 4.5, 7.0], [-7.806, 4.5, 7.0], [-10.928, 4.5, 7.0]]}, "structure_after_dft": {"cell_A": [[0.0, 4.5, 0.0], [-12.489, 0.0, 0.0], [0.0, 0.0, 28.442]], "symbols": ["Sn", "Sn", "Se", "Se", "Sn", "Sn", "Se", "Se", "Sn", "Sn", "Se", "Se", "Ta", "Ta", "Ta", "Ta", "N", "N", "N", "N", "Ta", "Ta", "Ta", "Ta", "N", "N", "N", "N", "Ta", "Ta", "Ta", "Ta", "N", "N", "N", "N", "Ta", "Ta", "Ta", "Ta", "N", "N", "N", "N", "Ta", "Ta", "Ta", "Ta", "N", "N", "N", "N", "Ta", "Ta", "Ta", "Ta", "N", "N", "N", "N"], "positions_A": [[-12.511, 2.538, 18.943], [-10.385, 6.733, 21.185], [-13.167, 4.653, 20.486], [-10.932, 4.426, 16.687], [-9.658, 2.059, 18.014], [-6.61, 5.844, 18.897], [-8.892, 4.608, 20.276], [-7.546, 4.251, 16.668], [-4.703, 2.69, 16.443], [-2.77, 5.734, 18.851], [-4.792, 3.989, 19.434], [-1.802, 4.253, 16.677], [-0.12, -0.038, 14.639], [-3.102, -0.044, 14.532], [-6.263, -0.044, 14.516], [-9.261, -0.057, 14.619], [-9.37, 2.089, 14.54], [0.007, 2.094, 14.533], [-3.201, 2.08, 14.525], [-6.17, 2.08, 14.522], [-10.927, 1.937, 13.168], [-1.563, 1.899, 13.208], [-4.684, 1.901, 13.035], [-7.804, 1.895, 13.202], [-7.8, 3.982, 13.112], [-10.936, 4.177, 13.267], [-1.568, 3.987, 13.118], [-4.68, 4.148, 13.145], [-9.367, 4.5, 11.707], [0.0, 4.5, 11.707], [-3.122, 4.5, 11.707], [-6.245, 4.5, 11.707], [-6.245, 2.25, 11.485], [-9.367, 2.25, 11.485], [0.0, 2.25, 11.485], [-3.122, 2.25, 11.485], [-7.806, 2.25, 9.966], [-10.928, 2.25, 9.966], [-1.561, 2.25, 9.966], [-4.684, 2.25, 9.966], [-4.684, 4.5, 10.115], [-7.806, 4.5, 10.115], [-10.928, 4.5, 10.115], [-1.561, 4.5, 10.115], [-6.245, 4.5, 8.434], [-9.367, 4.5, 8.434], [0.0, 4.5, 8.434], [-3.122, 4.5, 8.434], [-3.122, 2.25, 8.44], [-6.245, 2.25, 8.44], [-9.367, 2.25, 8.44], [0.0, 2.25, 8.44], [-4.684, 2.25, 7.139], [-7.806, 2.25, 7.139], [-10.928, 2.25, 7.139], [-1.561, 2.25, 7.139], [-1.561, 4.5, 7.048], [-4.684, 4.5, 7.048], [-7.806, 4.5, 7.048], [-10.928, 4.5, 7.048]]}}, {"contact_thickness": "7 planes", "contact_strains": [0.0258, 0.0066], "area_A2": 56.21, "weight": 0.5, "values": {"electron_barrier_eV": 0.724, "hole_barrier_eV": 0.821, "work_function_of_slab_underside_eV": null, "vacuum_level_change_on_adding_sheet_eV": null, "rigid_work_of_separation_J_per_m2": 3.892, "spacing_between_outer_planes_A": 2.125}, "largest_force_eV_per_A": 0.026, "structure_from_learned_potential": {"cell_A": [[0.0, 4.5, 0.0], [-12.489, 0.0, 0.0], [0.0, 0.0, 30.034]], "symbols": ["Sn", "Sn", "Se", "Se", "Sn", "Sn", "Se", "Se", "Sn", "Sn", "Se", "Se", "Ta", "Ta", "Ta", "Ta", "N", "N", "N", "N", "Ta", "Ta", "Ta", "Ta", "N", "N", "N", "N", "Ta", "Ta", "Ta", "Ta", "N", "N", "N", "N", "Ta", "Ta", "Ta", "Ta", "N", "N", "N", "N", "Ta", "Ta", "Ta", "Ta", "N", "N", "N", "N", "Ta", "Ta", "Ta", "Ta", "N", "N", "N", "N", "Ta", "Ta", "Ta", "Ta", "N", "N", "N", "N"], "positions_A": [[-12.936, 2.404, 20.803], [-10.753, 5.877, 23.034], [-13.072, 4.612, 22.458], [-10.928, 4.474, 18.281], [-10.002, 2.395, 19.924], [-7.088, 5.681, 20.636], [-8.961, 4.174, 21.943], [-7.587, 4.292, 18.242], [-4.721, 2.422, 17.816], [-3.346, 6.111, 20.326], [-4.822, 4.081, 21.213], [-1.775, 4.349, 18.264], [-0.072, -0.03, 16.28], [-3.183, -0.016, 16.165], [-6.179, -0.005, 16.155], [-9.318, -0.009, 16.265], [-9.36, 2.129, 16.153], [-0.017, 2.123, 16.144], [-3.189, 2.119, 16.123], [-6.208, 2.124, 16.081], [-10.937, 1.994, 14.786], [-1.565, 1.973, 14.757], [-4.686, 1.942, 14.589], [-7.832, 1.985, 14.746], [-7.789, 4.204, 14.74], [-10.936, 4.23, 14.795], [-1.575, 4.19, 14.754], [-4.681, 4.157, 14.661], [-9.367, 4.5, 13.275], [0.0, 4.5, 13.275], [-3.122, 4.5, 13.275], [-6.245, 4.5, 13.275], [-6.245, 2.25, 13.078], [-9.367, 2.25, 13.078], [0.0, 2.25, 13.078], [-3.122, 2.25, 13.078], [-7.806, 2.25, 11.512], [-10.928, 2.25, 11.512], [-1.561, 2.25, 11.512], [-4.684, 2.25, 11.512], [-4.684, 4.5, 11.725], [-7.806, 4.5, 11.725], [-10.928, 4.5, 11.725], [-1.561, 4.5, 11.725], [-6.245, 4.5, 10.156], [-9.367, 4.5, 10.156], [0.0, 4.5, 10.156], [-3.122, 4.5, 10.156], [-3.122, 2.25, 9.96], [-6.245, 2.25, 9.96], [-9.367, 2.25, 9.96], [0.0, 2.25, 9.96], [-4.684, 2.25, 8.355], [-7.806, 2.25, 8.355], [-10.928, 2.25, 8.355], [-1.561, 2.25, 8.355], [-1.561, 4.5, 8.628], [-4.684, 4.5, 8.628], [-7.806, 4.5, 8.628], [-10.928, 4.5, 8.628], [-3.122, 4.5, 7.159], [-6.245, 4.5, 7.159], [-9.367, 4.5, 7.159], [0.0, 4.5, 7.159], [0.0, 2.25, 7.0], [-3.122, 2.25, 7.0], [-6.245, 2.25, 7.0], [-9.367, 2.25, 7.0]]}, "structure_after_dft": {"cell_A": [[0.0, 4.5, 0.0], [-12.489, 0.0, 0.0], [0.0, 0.0, 30.034]], "symbols": ["Sn", "Sn", "Se", "Se", "Sn", "Sn", "Se", "Se", "Sn", "Sn", "Se", "Se", "Ta", "Ta", "Ta", "Ta", "N", "N", "N", "N", "Ta", "Ta", "Ta", "Ta", "N", "N", "N", "N", "Ta", "Ta", "Ta", "Ta", "N", "N", "N", "N", "Ta", "Ta", "Ta", "Ta", "N", "N", "N", "N", "Ta", "Ta", "Ta", "Ta", "N", "N", "N", "N", "Ta", "Ta", "Ta", "Ta", "N", "N", "N", "N", "Ta", "Ta", "Ta", "Ta", "N", "N", "N", "N"], "positions_A": [[-12.625, 2.236, 20.85], [-10.447, 5.775, 23.008], [-12.765, 4.476, 22.504], [-10.924, 4.433, 18.31], [-9.785, 2.337, 19.858], [-6.816, 5.746, 20.457], [-8.727, 4.159, 21.795], [-7.558, 4.201, 18.256], [-4.768, 2.701, 17.958], [-3.087, 6.1, 20.165], [-4.702, 4.158, 21.057], [-1.782, 4.279, 18.308], [-0.077, -0.02, 16.27], [-3.098, -0.031, 16.146], [-6.253, -0.022, 16.102], [-9.31, -0.01, 16.253], [-9.358, 2.058, 16.144], [-0.011, 2.048, 16.143], [-3.206, 2.066, 16.146], [-6.169, 2.08, 16.129], [-10.932, 1.921, 14.717], [-1.574, 1.894, 14.765], [-4.683, 1.909, 14.598], [-7.805, 1.9, 14.751], [-7.834, 4.118, 14.748], [-10.93, 4.162, 14.866], [-1.542, 4.11, 14.758], [-4.668, 4.155, 14.759], [-9.367, 4.5, 13.321], [0.0, 4.5, 13.321], [-3.122, 4.5, 13.321], [-6.245, 4.5, 13.321], [-6.245, 2.25, 13.125], [-9.367, 2.25, 13.125], [0.0, 2.25, 13.125], [-3.122, 2.25, 13.125], [-7.806, 2.25, 11.558], [-10.928, 2.25, 11.558], [-1.561, 2.25, 11.558], [-4.684, 2.25, 11.558], [-4.684, 4.5, 11.734], [-7.806, 4.5, 11.734], [-10.928, 4.5, 11.734], [-1.561, 4.5, 11.734], [-6.245, 4.5, 10.194], [-9.367, 4.5, 10.194], [0.0, 4.5, 10.194], [-3.122, 4.5, 10.194], [-3.122, 2.25, 9.963], [-6.245, 2.25, 9.963], [-9.367, 2.25, 9.963], [0.0, 2.25, 9.963], [-4.684, 2.25, 8.316], [-7.806, 2.25, 8.316], [-10.928, 2.25, 8.316], [-1.561, 2.25, 8.316], [-1.561, 4.5, 8.621], [-4.684, 4.5, 8.621], [-7.806, 4.5, 8.621], [-10.928, 4.5, 8.621], [-3.122, 4.5, 7.202], [-6.245, 4.5, 7.202], [-9.367, 4.5, 7.202], [0.0, 4.5, 7.202], [0.0, 2.25, 6.981], [-3.122, 2.25, 6.981], [-6.245, 2.25, 6.981], [-9.367, 2.25, 6.981]]}}], "notes_on_the_results": {"why_null": "Values of work_function_of_slab_underside_eV and vacuum_level_change_on_adding_sheet_eV that aren't known to be sound are left out.", "notes": ["in the first cell, the slab has buckled inside, so that in one of its inner planes, which was built flat, two elements lie 0.22 Å apart in height", "in the first cell, the atoms of the sheet's second plane, which is its lowest when free, lie from 1.89 to 4.39 Å over the contact's top plane, and the barriers are means over places that differ by up to 0.08 eV", "in the second cell, the slab has buckled inside, so that in one of its inner planes, which was built flat, two elements lie 0.31 Å apart in height", "in the second cell, the atoms of the sheet's second plane, which is its lowest when free, lie from 1.79 to 4.68 Å over the contact's top plane, and the barriers are means over places that differ by up to 0.18 eV", "a bond in the sheet has changed by over 10%, so the barriers only say where the free sheet's edges would lie"]}, "run_times": ["starting structure from the learned potential PET-MAD, 2 runs (60 to 68 atoms): 69 to 89 s each on 16 vCPUs (AMD EPYC).", "r²SCAN+rVV10 relaxation in our DFT code, 3 runs (60 to 68 atoms): 322 to 1,726 s each on 16 vCPUs (AMD EPYC, Intel Xeon).", "r²SCAN+rVV10 single point in our DFT code (60 atoms): 136 s on 16 vCPUs (Intel Xeon).", "r²SCAN+rVV10 single points on the whole and its two parts in our DFT code, 2 runs (60 to 68 atoms): 115 to 232 s each on 16 vCPUs (AMD EPYC).", "r²SCAN+rVV10 single point in our DFT code (68 atoms): 57 s on 60 vCPUs (AMD EPYC)."]}